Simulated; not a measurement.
{"formula": "NaAg2UCl8", "space_group": "P-1", "property": "band gap", "method": {"name": "HSE06, without phonons or spin–orbit coupling", "program": "dft", "known_error": "We have no test on such magnets, and in our tests on four magnetic dioxides of actinides HSE06 missed the measured gap by 0.3 eV on average."}, "notes": ["Spin–orbit coupling, which is left out, splits a partly filled f shell, and may change this gap markedly.", "Coordinates of k are in the reciprocal axes of the conventional cell.", "The remaining notes are on the crystal's structure and ground state.", "The ground state's moments on uranium are the spins alone, without the orbital moments that spin–orbit coupling brings. The real moments on uranium, and their order, may be quite different, or they may vanish.", "r²SCAN+U can choose the wrong magnetic order, or give one to a crystal that really has none."], "caution": "The crystal's structure or ground state is in some doubt; see the notes after the results.", "values": {"band_gap_eV": 1.91, "gap_type": "direct", "valence_top_at": "zone-boundary point k = (0, 0, 0.5)", "conduction_bottom_at": "zone-boundary point k = (0, 0, 0.5)", "least_direct_gap_eV": 1.91, "band_gap_with_spin_orbit_eV": null, "sizes_of_the_largest_moments_within_atomic_spheres_μB": {"U": 1.07}}, "structure": {"cell": {"a": 6.504, "b": 6.617, "c": 8.41, "alpha": 105.45, "beta": 90.85, "gamma": 101.64}, "sites": [["Na", "1a", 0, 0, 0], ["Ag", "2i", 0.4798, 0.6607, 0.1737], ["U", "1b", 0, 0, 0.5], ["Cl", "2i", 0.0916, 0.751, 0.2306], ["Cl", "2i", 0.1298, 0.7858, 0.6713], ["Cl", "2i", 0.3656, 0.2385, 0.5262], ["Cl", "2i", 0.3848, 0.2442, 0.0802]], "relaxed_in": "r²SCAN+U (U = 1 eV on uranium)", "starting_structure": "a calculated one from the Alexandria database"}, "ground_state": {"method": "r²SCAN+U", "program": "dft", "energy_above_hull_meV_per_atom": 53, "band_gap_eV": 0.83, "band_gap_with_spin_orbit_eV": 0.71, "magnetic_order": "ferromagnetic", "kind_of_order_is_decided_in_this_method": false}, "notes_on_the_results": {"notes": ["Both edges belong to the majority spin.", "The valence bands are as high at the zone-boundary point k = (0.5, −0.5, 0.5), to within 0.01 eV.", "HSE06 with spin–orbit coupling isn't set up here for magnets. The change that the coupling makes in r²SCAN+U would leave a gap of 1.79 eV, but what it does to this partly filled shell there needn't hold in HSE06.", "The remaining notes are on the crystal's structure and ground state.", "The magnetic order is undecided, since the lowest states are too close to rank with confidence."]}, "run_times": {"this_property": ["HSE06 single point with band energies, 2 runs (12 atoms, 24 k-points, bands at 6 k-points, spin-polarised): 5.8 to 8.4 min each on 16 vCPUs (Intel Xeon).", "PBEsol+U single point, 2 runs (12 atoms, 12 k-points, spin-polarised): 17 to 28 s each on 4 vCPUs (Intel Xeon).", "PBEsol+U search for the lowest filling of the orbitals (12 atoms, 12 k-points, spin-polarised, light settings): 2.9 min on 4 vCPUs (Intel Xeon).", "Together these used 4.0 vCPU-hours."]}}